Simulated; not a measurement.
{"formula": "ZnTiAs2O6", "space_group": "Cm", "property": "refractive index and optical absorption", "method": {"name": "r²SCAN by independent particles, moved to HSE06's gap, without excitons, local fields, phonons or spin–orbit coupling", "program": "dft", "known_error": "In our tests on 54 crystals with direct gaps over 1.2 eV, it missed the refractive index measured below the gap by 3% on average, while Abbe numbers were about a quarter too high, and absorption near the edge was often only half the measured."}, "notes": ["The onsets share the error of HSE06's gap. In our tests on 35 oxides of early transition metals to which it gave over 4 eV, HSE06's gap was always wider than the measured one, mostly an edge of absorption, by 1.0 eV on average.", "Coordinates of k are in the reciprocal axes of the conventional cell.", "The remaining notes are on the crystal's structure and ground state.", "In a wide-gap oxide of Ti, V, Nb, Ta, Mo or W, the gap in r²SCAN is typically 0 to 15% below the measured edge of absorption, by our tests."], "values": {"refractive_index_at_long_wavelengths": 2.02, "electronic_permittivity": 4.06, "refractive_index_at_589_nm": 2.07, "refractive_index_at_589_nm_by_polarisation": {"nearly perpendicular to the ab plane": 1.97, "at 9° from a": 2.1, "along b": 2.15}, "birefringence_at_long_wavelengths": 0.159, "birefringence_at_589_nm": 0.187, "abbe_number": 24, "onset_of_direct_absorption_at_1_per_μm_eV": 4.36, "onset_above_band_gap_eV": 0.21, "onset_of_direct_absorption_at_10_per_μm_eV": 4.49, "direct_absorption_at_589_nm_per_μm": 0, "efficiency_of_an_ideal_solar_cell_0.5_μm_thick_by_direct_absorption_percent": 0.0}, "structure": {"cell": {"a": 9.525, "b": 5.705, "c": 6.402, "beta": 128.25}, "sites": [["Zn", "2a", 0, 0, 0], ["Ti", "2a", 0.4969, 0, 0.5647], ["As", "2a", 0.1756, 0, 0.5988], ["As", "2a", 0.6842, 0, 0.0921], ["O", "2a", 0.2411, 0, 0.385], ["O", "2a", 0.7604, 0, 0.8926], ["O", "4b", 0.0221, 0.2413, 0.4169], ["O", "4b", 0.0245, 0.2829, 0.8618]], "relaxed_in": "r²SCAN", "starting_structure": "a calculated one from the Alexandria database"}, "ground_state": {"method": "r²SCAN", "program": "dft", "energy_above_hull_meV_per_atom": 76, "magnetic_order": "none"}, "notes_on_the_results": {"notes": ["Every transition is moved up by 1.17 eV, which makes the least direct gap 4.34 eV, as in HSE06. The band gap in HSE06 is 4.15 eV, and without phonons nothing is absorbed between the two.", "The transition across r²SCAN's least direct gap, at a point near k = (0, 0.1, 0.5), is weak: its Kane energy 2|p|²/m is 0.08 eV, as a mean over polarisations. The first transition at that point whose mean Kane energy is 1 eV or more lies 2.57 eV higher.", "Some polarisation reaches 1 per μm at 4.35 eV, and at 4.44 eV all of them do, a spread of 0.08 eV. The first polarisation lies nearly perpendicular to the bc plane and the last nearly perpendicular to the ab plane, 68° apart.", "Up to 11 eV, the mean ε₂, smoothed by 0.1 eV, has peaks of 3.3 at 4.9 eV, 6.0 at 7.0 eV and 5.3 at 8.0 eV.", "The remaining notes are on the crystal's structure and ground state.", "The crystal's relaxation began in space group P1 with 10 atoms in the primitive cell, and ended within 0.03 Å of the higher symmetry of space group Cm."]}, "run_times": {"this_property": ["HSE06 single point with band energies (10 atoms, 48 k-points, bands at 9 k-points): 15 s on 16 vCPUs (AMD EPYC).", "r²SCAN single point with independent-particle optics (10 atoms, 5×5×5 k-mesh, 81 bands, k·p interpolation between the k-points): 61 s on 4 vCPUs (AMD EPYC).", "r²SCAN single point with independent-particle optics (10 atoms, 5×5×5 k-mesh, 1 k-point for the optics, 22 empty bands): 26 s on 4 vCPUs (AMD EPYC).", "Together these used 9.8 vCPU-minutes."]}}